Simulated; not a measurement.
{"formula": "Bi2Ge3O9", "space_group": "P6_3/m", "property": "relaxed structure and ground state", "method": {"name": "B3LYP", "program": "dft", "in_general": "The crystal is relaxed with density functional theory in a plane-wave PAW code, using B3LYP, a hybrid functional that was fitted to molecules, with a fifth of exact exchange, with spin. DFT starts from a learned potential's guess (PET-MAD or PET-OMat) where that lies near the starting structure, and from the starting structure too where the guess goes far. A few collinear magnetic orders are tried wherever a moment survives, and the relaxation keeps the starting symmetry unless such an order lowers it. All this is at 0 K, for perfectly ordered crystals, without zero-point energy, spin–orbit coupling, a Hubbard U or long-range dispersion forces. Here r²SCAN relaxes each crystal first and searches its magnetic orders. B3LYP then relaxes it again on a coarser k-mesh, and its energy is corrected to the usual mesh by the change that r²SCAN shows between the two. In HSE06, where we tested it, that leaves an error of about 2 meV per atom in an insulator, and up to 20 in a metal. Where both functionals give a crystal no moments and a gap of over 0.15 eV, and r²SCAN shows that the coarser mesh displaces its structure, that is corrected in the same way.", "caveats": ["Spin–orbit coupling, which is left out, may narrow this gap. In our tests on 266 insulators with bismuth, pooled over methods from PBE and r²SCAN to hybrids and G₀W₀, it took 0.45 eV off the gap in the median, and up to 1.7."]}, "values": {"volume_Å3_per_atom": 16.07, "density_g_per_cm3": 5.76, "formation_energy_eV_per_atom": -1.591, "band_gap_eV": 4.98, "least_direct_gap_eV": 4.98, "magnetic_order": "none"}, "structure": {"cell": {"a": 7.135, "c": 10.204}, "sites": [["Bi", "4f", "1/3", "2/3", 0.0126], ["Ge", "6h", 0.2867, 0.0692, 0.25], ["O", "6h", 0.0616, 0.802, 0.25], ["O", "12i", 0.0794, 0.6538, 0.6072]], "relaxed_in": "B3LYP", "starting_structure": "a measured one from the Crystallography Open Database", "before_relaxation": {"space_group": "P6_3/m", "cell": {"a": 7.006, "c": 9.786}, "sites": [["Bi", "4f", "1/3", "2/3", 0.0264], ["Ge", "6h", 0.2917, 0.0778, 0.25], ["O", "6h", 0.07, 0.803, 0.25], ["O", "12i", 0.082, 0.651, 0.605]]}}, "measured": ["Measured at an unlisted temperature: a = 7.006 Å and c = 9.786 Å (Zeitschrift für Kristallographie, 1979; COD 9008278). The relaxed volume is 8.2% larger. In the measured cell, the relaxed fractional coordinates put every atom within 0.14 Å of its measured place."], "notes_on_the_results": {"notes": ["Relaxed Bi₂Ge₃O₉: space group P6_3/m, 28 atoms in the primitive cell, 16.07 Å³ per atom, 5.76 g/cm³", "Neighbours: Bi has 6 O (3 at 2.15 and 3 at 2.85 Å) [BiO₃ trigonal pyramid]. Ge has 4 O (2 at 1.74, 1 at 1.76 and 1 at 1.78 Å) [GeO₄ tetrahedron, angles 104 to 113°]. O1 has 2 Ge at 1.76 and 1.78 Å (130° apart). O2 has 1 Ge at 1.74 Å and 2 Bi at 2.15 and 2.85 Å. The shortest Ge–Ge distance is 3.20 Å and Bi–Ge 3.60 Å.", "The strongest bonds, judged by their lengths, form layers, and the shortest contact between those is Bi–O at 2.85 Å.", "Formation energy: −1.591 eV per atom, from rhombohedral Bi (space group R-3m), Ge (space group Fd-3m) and O₂ molecules.", "Magnetism: no moments.", "r²SCAN had relaxed the crystal to 15.02 Å³ per atom.", "Band gap (B3LYP): 4.98 eV, direct, at Γ. Spin–orbit coupling, which is left out, may narrow this gap. In our tests on 266 insulators with bismuth, pooled over methods from PBE and r²SCAN to hybrids and G₀W₀, it took 0.45 eV off the gap in the median, and up to 1.7. On this structure r²SCAN's gap is 3.77 eV, and direct."]}, "run_times": {"this_calculation": ["r²SCAN single point, 2 runs (28 atoms): 6 s (48 k-points, spin-polarised) and 7 s (108 k-points) on 16 vCPUs (AMD EPYC).", "r²SCAN single point (28 atoms, 18 k-points): 11 s on 4 vCPUs (Intel Xeon).", "r²SCAN relaxation (28 atoms, 48 k-points, 6 steps): 33 s on 16 vCPUs (Intel Xeon).", "r²SCAN relaxation (28 atoms, 108 k-points, 2 steps): 3 s on one H100 GPU.", "B3LYP relaxation (28 atoms, 18 k-points, 7 steps): 1.8 min on 16 vCPUs (AMD EPYC).", "r²SCAN single point with band energies (28 atoms, 48 k-points, bands at 24 k-points): 9 s on 16 vCPUs (AMD EPYC).", "r²SCAN single point with band energies (28 atoms, 48 k-points, bands at 3 k-points): 19 s on 4 vCPUs (Intel Xeon).", "B3LYP single point (28 atoms, 18 k-points): 28 s on 16 vCPUs (Intel Xeon).", "Together these used 53 vCPU-minutes and 3 s of an H100."]}}